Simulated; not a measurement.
{"formula": "LiNbO2", "space_group": "P6_3/mmc", "property": "point defect", "of": {"defect": "C on O's site"}, "method": {"name": "HSE06 supercell at one k-point, with the atoms held where r²SCAN left them after a search in PBEsol, and corrected for its size", "program": "VASP 6.6.1, with our DFT code for the band gap and the permittivities, and pydefect 0.10.1 for the correction", "known_error": "Only two deep acceptors' levels were checked, which were 0.06 and 0.13 eV deeper than measured."}, "notes": ["Charges from 0 to −2 were calculated, in a supercell of 96 atoms whose images lie 10.1 Å apart. There, at one mean-value k-point, away from Γ, VASP relaxed six defect structures with PBEsol, and then, with r²SCAN, the best at each charge that the defect held. A relaxation stops, often at its first step in the second functional, once it is predicted to gain under 4 meV more in the first or 8 meV in the second, and that gain is counted. One that runs out of steps may have up to 50 meV left. The size correction (after Kumagai and Oba) uses a static permittivity of 8.8 to 17.8 by axis.", "Only the nearest neighbours are listed, so longer bonds may be left out.", "In such a compound of Nb, HSE06's gap may be too wide as well as too narrow, and the levels' depths err with it.", "The remaining notes are on the crystal's structure and ground state.", "The gap in r²SCAN is typically 20 to 30% too narrow, by our tests."], "caution": "Some of these results are doubtful; see the notes after them.", "structure": {"cell": {"a": 2.903, "c": 10.436}, "sites": [["Li", "2a", 0, 0, 0], ["Nb", "2c", "1/3", "2/3", 0.25], ["O", "4f", "1/3", "2/3", 0.6232]], "relaxed_in": "r²SCAN", "starting_structure": "a measured one from the Crystallography Open Database"}, "values": {"host_band_gap_eV": 2.4, "stable_charges": null, "transition_levels": [{"charges": "0/-2", "above_valence_band_eV": null, "below_conduction_band_eV": null}]}, "ground_state": {"method": "r²SCAN", "program": "our DFT code", "energy_above_hull_meV_per_atom": 0, "magnetic_order": "none"}, "notes_on_the_results": {"notes": ["VASP then ran HSE06 on two of the defect's structures and on the perfect cell, with the atoms held. Those are the states that were stable in r²SCAN or might become so, and the hybrid hasn't tested any other charge. The valence-band top is the perfect cell's highest level, moved by r²SCAN's step from its k-point to the true top, and the gap of 2.4 eV is HSE06's by our DFT code.", "As the Fermi level rises through the gap, the defect's charge seems to go from 0 to −2. (0/−2) isn't settled: at a charge of −1, the search for a trapped hole found only one that has at most a quarter of its orbital on any one atom, and whose depth this method can't give. Whatever that state's energy, the charges 0 and −2 cross 0.59 eV above the valence-band top and 1.82 eV below the conduction-band bottom. The charge of 0 may not be stable at all, since the state at a charge of −1 may lie lower. No positive state was found to be stable in the gap.", "Counting from the valence-band top, the study from r²SCAN's energies, in the same gap, has (0/−2) unsettled at 0.25 eV. Not all of that study's levels are settled.", "At a charge of −2, it has 3 Li at 2.08 Å and 3 Nb at 2.08 Å, where O had 3 Li at 2.11 Å and 3 Nb at 2.14 Å. At a charge of 0, it has 3 Nb at 2.06 Å and 3 Li at 2.16 Å, where O had 3 Li at 2.11 Å and 3 Nb at 2.14 Å.", "At a charge of 0 a carrier has a wide orbital, which in so small a cell gains up to 0.14 eV too much by exchange with itself, so it may be bound that much less.", "No run was made at a positive charge, since the search stops where PBEsol shows no level of the defect's own for more holes, so such a state isn't ruled out."]}, "run_times": {"this_property": ["Our DFT code, r²SCAN single point (8 atoms, 192 k-points): 3 s on 4 vCPUs (Intel Xeon).", "Our DFT code, HSE06 single point with band energies (8 atoms, 192 k-points, bands at 2 k-points): 14 s on 16 vCPUs (AMD EPYC).", "Our DFT code, r²SCAN single point with band energies (8 atoms, 300 k-points, bands at 4 k-points): 3 s on 4 vCPUs (Intel Xeon).", "Our DFT code, r²SCAN DFPT Γ-point phonons, permittivity and Born charges with their ground state (8 atoms, 243 k-points, 400-point k-mesh for the field's response in a reduced basis): 27 s on 16 vCPUs (AMD EPYC).", "pydefect, finite-size charge corrections, 23 runs: 2 to 3 s each on 4 vCPUs, summing to 59 s.", "Its runs, timed or not, include those on the perfect crystal, and the semilocal search for the defect's structures."]}}